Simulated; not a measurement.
{"formula": "CdBeO2", "space_group": "I-42d", "property": "piezoelectric response", "method": {"name": "r²SCAN, from the Berry phases and stresses of strained cells, the Born charges and the vibrations at Γ, at 0 K", "program": "dft", "known_error": "In our tests of r²SCAN on three crystals like wurtzite, d₃₃ was 2 to 20% from the measured one, and a soft crystal's coefficients, or those whose electrons' and atoms' parts largely cancel, can be much further off."}, "notes": ["The coefficients are the independent ones of one domain, in Voigt's notation, with x along a and y in the plane of a and b. e is for a held strain, and d for a free crystal.", "The remaining notes are on the crystal's structure and ground state.", "The gap of an oxide of Zn, Cd, In or tetravalent Sn in r²SCAN is often half the real one."], "values": {"largest_longitudinal_e_C_per_m2": 1.02, "largest_longitudinal_d_pC_per_N": 6.5, "largest_shear_d_pC_per_N": 20.6, "size_of_hydrostatic_d_pC_per_N": 0.0, "largest_longitudinal_g_mV_m_per_N": 59.3, "largest_thickness_coupling_k2_percent": 3.6, "largest_shear_thickness_coupling_k2_percent": 10.7, "largest_clamped_film_e31f_C_per_m2": 1.39, "largest_harvesting_figure_GPa": 14.8, "e_C_per_m2": {"e14": 0.63, "e36": 1.39}, "d_pC_per_N": {"d14": 6.7, "d36": 20.6}, "elastic_constants_GPa": {"C11": 262, "C12": 126, "C13": 134, "C33": 148, "C44": 94.4, "C66": 67.4}}, "structure": {"cell": {"a": 4.648, "c": 7.667}, "sites": [["Cd", "4a", 0, 0, 0], ["Be", "4b", 0, 0, 0.5], ["O", "8d", 0.3496, 0.25, 0.125]], "relaxed_in": "r²SCAN", "starting_structure": "a calculated one from the Alexandria database"}, "ground_state": {"method": "r²SCAN", "program": "dft", "energy_above_hull_meV_per_atom": 108, "magnetic_order": "none"}, "notes_on_the_results": {"notes": ["The longitudinal e is largest in size along (x, y, z) = (0.58, 0.58, 0.58), at +1.02 C/m². Of that, −0.61 comes from the electrons with the atoms held, and +1.63 from the atoms' shifts.", "A plate's most nearly longitudinal thickness vibration has a coupling k² of up to 3.6%, with the plate's normal along (x, y, z) = (0.58, 0.58, 0.57). Along it, the static permittivity with the cell held is 11.4, and the stiffness against stretching is 276 GPa. A shear thickness vibration's k² is up to 10.7%, with the normal along (x, y, z) = (0.77, 0.00, 0.63). Its motion is along (x, y, z) = (0.00, 1.00, 0.00), with an e of 0.99 C/m² in size and a stiffness at zero field of 78.2 GPa. The static permittivity along that normal is 11.9.", "In a film that its substrate holds in the plane, the transverse coefficient e₃₁,f, which is the charge on its faces for a stretch in the plane, is up to 1.39 C/m² in size, with the film's normal along c. With that normal, e₃₁,f is −1.39 C/m² for a stretch along (x, y, z) = (0.71, −0.71, 0.00), against +1.39 for one across that. Of the −1.39, +0.58 comes from the electrons with the atoms held, and −1.97 from the atoms' shifts, to which the vibration at 156 cm⁻¹ (58% O, 27% Cd and 15% Be, by kinetic energy) gives −1.70. The harvesting figure e₃₁,f²/ε is up to 14.8 GPa, with the normal along (x, y, z) = (0.56, 0.56, 0.60), where e₃₁,f is 1.26 C/m² in size and the film's relative permittivity is 12.2.", "In size, the largest longitudinal d is 6.5 pC/N, along (x, y, z) = (0.58, 0.58, 0.58). The largest voltage coefficient g of a plate with electrodes on its faces, which is d over the free crystal's permittivity, both along its normal, is 59.3 mV m/N, along (x, y, z) = (0.61, 0.61, 0.50). The largest shear coefficient of any cut is 20.6 pC/N in size, with the field along c, and the shear in the plane normal to the field. The crystal isn't polar, so an equal pressure on all sides gives no polarisation."]}, "run_times": {"this_property": ["r²SCAN DFPT Γ-point phonons, permittivity and Born charges with their ground state (8 atoms, 200 k-points, further k-points of its own for the field's response): 33 s on 16 vCPUs (AMD EPYC).", "r²SCAN single point with Berry-phase polarisation, 5 runs (8 atoms, 6×6×6 k-mesh): 12 to 20 s each on 4 vCPUs (AMD EPYC), summing to 82 s.", "Together these used 14 vCPU-minutes."]}}